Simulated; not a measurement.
{"formula": "Au3Zn8", "space_group": "C2/m", "property": "electric field gradients and quadrupole couplings", "method": {"name": "r²SCAN", "program": "dft", "known_error": "These runs use's own PAW data, which differ from the ground state's."}, "notes": ["The gradients are for atoms at rest. Vzz is the tensor's principal value of largest size. A coupling is the size of eQVzz/h, for the isotope's tabulated quadrupole moment Q (Stone, IAEA, INDC(NDS)-0833, 2021). A site's number counts its element's sites in the structure's order.", "Spin–orbit coupling is left out, which can move the gradients at and beside Au. In our tests it moved some heavy elements' by next to nothing, and Bi's in Bi₂Se₃ by over half."], "caution": "Some of these results are doubtful; see the notes after them.", "values": {"sites": {"Au1": {"Vzz_1e21_V_per_m2": -9.02, "asymmetry": 0.4, "Vzz_axis": "at 45° to its shortest bond (to Zn)", "isotope": "197Au", "quadrupole_coupling_size_MHz": 119, "highest_NQR_line_MHz": 61.2}, "Au2": {"Vzz_1e21_V_per_m2": -6.67, "asymmetry": 0.12, "Vzz_axis": "along a", "isotope": "197Au", "quadrupole_coupling_size_MHz": 88.2, "highest_NQR_line_MHz": 44.2}, "Zn1": {"Vzz_1e21_V_per_m2": -1.62, "asymmetry": 0.86, "isotope": "67Zn", "quadrupole_coupling_size_MHz": 4.77, "highest_NQR_line_MHz": 1.29}, "Zn2": {"Vzz_1e21_V_per_m2": -0.54, "asymmetry": 0.16, "isotope": "67Zn", "quadrupole_coupling_size_MHz": 1.58, "highest_NQR_line_MHz": 0.471}, "Zn3": {"Vzz_1e21_V_per_m2": -1.41, "asymmetry": 0.81, "isotope": "67Zn", "quadrupole_coupling_size_MHz": 4.16, "highest_NQR_line_MHz": 1.14}, "Zn4": {"Vzz_1e21_V_per_m2": 3.56, "asymmetry": 0.08, "isotope": "67Zn", "quadrupole_coupling_size_MHz": 10.5, "highest_NQR_line_MHz": 3.15}}}, "structure": {"cell": {"a": 8.712, "b": 3.863, "c": 10.007, "beta": 104.25}, "sites": [["Au", "2a", 0, 0, 0], ["Au", "4i", 0.1016, 0, 0.6446], ["Zn", "4i", 0.1776, 0, 0.2732], ["Zn", "4i", 0.2755, 0, 0.9128], ["Zn", "4i", 0.3675, 0, 0.5468], ["Zn", "4i", 0.4542, 0, 0.1835]], "relaxed_in": "r²SCAN", "starting_structure": "a calculated one from the Alexandria database"}, "ground_state": {"method": "r²SCAN", "program": "dft", "energy_above_hull_meV_per_atom": 31, "magnetic_order": "none"}, "notes_on_the_results": {"notes": ["At Au1, a coarser mesh of k-points changes the gradient by 6%.", "At Au2, a coarser mesh of k-points changes the gradient by 6%.", "By Löwdin's projections in the DFT code, Au1's d orbitals hold 9.75 electrons, and dxy + dx²−y² − (dxz + dyz)/2 − dz² is 0.00, with z along the axis of Vzz; Au2's d orbitals hold 9.75 electrons, and dxy + dx²−y² − (dxz + dyz)/2 − dz² is +0.01, with z along the axis of Vzz. These counts move charge from anions to cations, so they compare only between sites with like neighbours, and to about 0.03 electron. A positive imbalance makes Vzz more positive, but uneven p orbitals, which aren't counted, often outweigh it.", "The gradient at Au1 and Au2 is less sure than the known error says. Those of linear gold(I) were 11 to 38% too small, and those of square-planar gold(III) up to 1.9 mm/s off, most of all where the measured one is near zero.", "At Zn1, Zn2, Zn3 and Zn4, a coarser mesh of k-points may change the gradient by up to a quarter, or by 0.04 × 10²¹ V/m² where it is small.", "Where the asymmetry is near 1, Vzz's sign and axis say little."]}, "run_times": {"this_property": ["r²SCAN single point with electric field gradients (11 atoms, 1,200 k-points): 69 s on 4 vCPUs (Intel Xeon).", "r²SCAN single point with electric field gradients on a coarser k-mesh as a check (11 atoms, 540 k-points): 80 s on 4 vCPUs (Intel Xeon).", "r²SCAN single point (11 atoms, 540 k-points): 37 s on 16 vCPUs (Intel Xeon).", "Together these used 20 vCPU-minutes."]}}